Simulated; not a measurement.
{"formula": "La4IrIn3", "space_group": "P4/mmm", "property": "optical response and colour of a metal", "method": {"name": "r²SCAN", "program": "dft", "known_error": "In our tests on 21 metals, its reflectance near 633 nm missed the measured one by 4 percentage points in the median, but by 19 to 28 in copper, TiN and AuAl₂, and in an earlier test by 38 in VN."}, "notes": ["The spectrum is that of independent particles, without local fields or spin–orbit coupling. The free electrons' damping isn't calculated, but taken as 0.1 eV. The transitions between bands are smeared by 0.1 eV, and their lifetimes, which would smooth peaks and dips, are left out.", "A reflectance is a flat surface's at normal incidence, and the colour is that of its mirror reflection in daylight. They and ε are means over polarisations. The film is free-standing and has that mean ε, and the sunlight is AM1.5G. The sphere is far smaller than the wavelength, and a value for a range is a mean over photon energy.", "These are the figures of the magnetic order that is given, and can change much with that order. The plasma energy and colour can be far off if the moments are false. r²SCAN misplaces the f levels of La, so the transitions from or to them are unreliable.", "The lowest plasmon is taken as the first energy at which ε₁ rises through zero with an ε₂ under 2, or under 5 if that zero is sharp. The strongest peak of energy loss can lie far higher. Over 8 eV ε₁ often grazes zero, so the plasmon can be many eV wide, and another zero could have counted. Its energy hasn't been tested against measurement."], "caution": "The crystal's structure or ground state is in some doubt; see the notes after the results.", "values": {"unscreened_plasma_energy_of_free_electrons_eV": 3.68, "least_unscreened_plasma_energy_over_polarisations_eV": 2.57, "polarisation_of_plasmon_and_onset": "across c", "lowest_plasmon_eV": 11.56, "interband_onset_eV": null, "reflectance_percent": {"450 nm": 53, "550 nm": 57, "633 nm": 57, "650 nm": 57}, "permittivity_at_633_nm": {"ε1": -2.7, "ε2": 21}, "interband_ε2": {"0.5 eV": 64, "0.75 eV": 47, "1 eV": 33, "1.25 eV": 24, "1.5 eV": 22, "2 eV": 21, "3 eV": 11, "5 eV": 7.9}, "plasmonic_quality_−ε1/ε2_at_633_nm": 0.13, "colour_CIELAB": {"L*": 80, "a*": -2, "b*": 4, "C*": 4}, "sunlight_absorbed_by_an_opaque_piece_percent": 40, "daylight_through_a_10_nm_film_percent": 24, "width_of_hyperbolic_range_eV": 0.0, "absorption_of_a_small_sphere_in_water_um2_per_um3": {"400 to 700 nm": 18, "700 to 1350 nm": 5.8}, "mean_interband_ε2_from_800_to_2500_nm": 36}, "structure": {"cell": {"a": 3.627, "c": 17.508}, "sites": [["La", "2g", 0, 0, 0.0985], ["La", "2g", 0, 0, 0.368], ["Ir", "1c", 0.5, 0.5, 0], ["In", "1d", 0.5, 0.5, 0.5], ["In", "2h", 0.5, 0.5, 0.2383]], "relaxed_in": "r²SCAN", "starting_structure": "a guess, made by putting other elements into a known structure and scaling its cell"}, "ground_state": {"method": "r²SCAN", "program": "dft", "energy_above_hull_meV_per_atom": 67, "magnetic_order": "ferromagnetic", "kind_of_order_is_decided_in_this_method": false}, "notes_on_the_results": {"notes": ["The free electrons' plasma energy is 3.68 eV (4.1 across c and 2.6 along c). The plasmon is given for light polarised across c, where the crystal conducts best. With the transitions between bands, the lowest plasmon lies at 11.56 eV, where that polarisation's ε₁ rises through zero and ε₂, with the free electrons' part, is 0.42.", "For light polarised across c, the ε₂ of the transitions between bands is already over 1 at 0.3 eV, the lowest energy that is looked at, so no onset is given. A clear window, in which it stays under 1 just above the plasmon, is looked for only where the plasmon lies under 5 eV.", "At 633 nm, depending on the polarisation, it reflects 60% across c and 51% along c, a contrast of 9 points.", "The absorption of a small sphere of it in water has no strong, clear peak between 0.5 and 5 eV, but rises to 66 μm² per μm³ by 5 eV. The sphere's plasmon needs ε₁ near −3.5 and a small ε₂.", "From 4.25 eV to 4.60 eV, ε₁ is negative for one polarisation and positive for another, and that is the widest of several such stretches. But to count as hyperbolic it has to be larger in size than ε₂ in both, and no such range is 0.05 eV wide. Within that stretch it comes nearest at 4.40 eV, where ε is −1.5 + 9.9i across c and 0.75 + 8.3i along c.", "The remaining notes are on the crystal's structure and ground state.", "The magnetic order is undecided, since the lowest states are too close to rank with confidence. DFT often gives a metal weak moments that the real one lacks, so this one's may not be real."]}, "run_times": {"this_property": ["r²SCAN single point with independent-particle optics (8 atoms, 392 k-points, 170 bands, k·p interpolation between the k-points, spin-polarised): 4.3 min on 4 vCPUs (AMD EPYC)."]}}